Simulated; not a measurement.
{"formula": "Li2Ba3TaO6", "space_group": "P-3m1", "property": "magnetic ground state among collinear orders", "method": {"name": "r²SCAN", "program": "dft", "known_error": "On oxides and halides that come out as metals without a U in our tests, it told rightly whether a magnet has a net moment or is an antiferromagnet in 25 of 44, and gave moments to 32 of 38 that have no magnetic order. Its competing phases and elements may have used any of our builds. Put on one zero, their energies agreed within 0.13 meV per atom in nine of ten, but about one magnetic run in fifty ended in another state."}, "notes": ["The moments are spins alone, and a site's is that within a sphere whose radius is about 0.4 of its atom's shortest bond.", "A label such as Ba1 counts that element's sites, in the structure's order.", "The values with spin–orbit coupling rest on a further run, with no atom moved and the spins started along c. All the others leave it out.", "The polarisation is averaged over about 0.1 eV.", "Without a U, r²SCAN can turn an insulating oxide or halide with moments into a metal.", "r²SCAN can give a metal moments that are too large, or that the real one lacks, and can choose the wrong order."], "caution": "Some of these results are doubtful; see the notes after them.", "values": {"magnetic_order": "ferromagnetic", "kind_of_order_is_decided_in_this_method": false, "net_moment_μB_per_formula_unit": 0.83, "magnetisation_T": 0.047, "site_moments_μB": {"Ba1": 0.03}, "spin_polarisation_at_fermi_level_percent": 38, "with_spin_orbit": {"net_spin_moment_μB_per_formula_unit": 0.54}, "without_it_on_the_same_k_points": {"net_spin_moment_μB_per_formula_unit": 0.53}, "list_of_orders": [{"order": "parallel spins", "energy_meV_per_magnetic_atom": 0}, {"order": "no moments", "energy_meV_per_magnetic_atom": 16.7}]}, "structure": {"cell": {"a": 5.842, "c": 6.963}, "sites": [["Li", "2d", "1/3", "2/3", 0.2338], ["Ba", "1a", 0, 0, 0], ["Ba", "2d", "1/3", "2/3", 0.6429], ["Ta", "1b", 0, 0, 0.5], ["O", "6i", 0.1598, 0.8402, 0.3304]], "relaxed_in": "r²SCAN", "starting_structure": "a calculated one from the Alexandria database"}, "ground_state": {"method": "r²SCAN", "program": "dft", "energy_above_hull_meV_per_atom": 22}, "notes_on_the_results": {"notes": ["By their coarse meshes of k-points, the list's energies can be several meV off.", "The magnetic order is undecided, since no order with opposed spins was tried. The values are for parallel spins.", "This is the lowest state found from two collinear starts. The list's distances and energies, per Ba, are from rougher runs with fewer k-points, on the structure relaxed from parallel spins. With the full k-points, and relaxed only where that promised a gain, the best other state lies 11.1 meV per Ba higher. Most of the moment lies outside the spheres of the atoms that count as magnetic, so these energies aren't couplings between those atoms' spins.", "The ground state's Fermi level lies about 1.4 eV above a gap of about 1.3 eV, with 1 electron between them for every 12 atoms.", "Its states at the Fermi level have no value with spin–orbit coupling, since the ground state and the further runs with it and without it don't all have the same net moment, which may or may not be the coupling's doing."]}}